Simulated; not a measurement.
{"formula": "C20H12N6O2", "space_group": "P2_1/c", "property": "orbital make-up of the electronic states", "method": {"name": "r²SCAN+rVV10, with Löwdin's projections of the states", "program": "our DFT code", "known_error": "In our tests on 61 crystals, our DFT code and VASP agreed within 0.05 eV on a centre and 1 point on a share nine times in ten, but another choice of orbitals often changes a share by 10 to 60% of itself, and typically moves a centre by 0.1 eV, or by 0.3 for an early metal's d and 0.7 for a metal's p."}, "notes": ["Our DFT code projects the states on free atoms' orbitals, made orthogonal by Löwdin's method, and our own script averages over energy, so counts and shares are approximate.", "A shell's centre is the mean energy of the middle 80% of its filled states, over all its element's atoms, and its marks are the means around their 10% and 90% points. Its count includes its share of the bonds, so a formally empty shell has one too.", "What a shell has below the lowest energy that is counted, as in the 2s bands of N, O and F, is left out, so its count can be short.", "Energies are from the valence-band top, and states are counted down to −12 eV. A shell may have gaps between its marks, so its centre is a mean and needn't be a level. Weight in a distant band can pull a mark far out, and the centre too.", "The shares of the highest filled and the lowest empty state are means over any states that are degenerate with them. Those within 0.3 eV can differ, since a flatter band nearby can outweigh that state.", "The rest of the states lies in shells that aren't named, such as most elements' outer s, or in no orbital, as between the atoms.", "The remaining notes are on the crystal's structure and ground state.", "In a crystal of molecules, the gap in r²SCAN+rVV10 was typically 35 to 45% narrower than by G₀W₀ in our tests."], "structure": {"cell": {"a": 6.292, "b": 7.269, "c": 17.913, "beta": 103.2}, "sites": [["C", "4e", 0.0207, 0.0348, 0.1783], ["C", "4e", 0.0332, 0.0338, 0.4265], ["C", "4e", 0.1133, 0.5143, 0.6181], ["C", "4e", 0.1464, 0.0657, 0.5648], ["C", "4e", 0.1809, 0.1001, 0.4916], ["C", "4e", 0.3017, 0.5928, 0.7668], ["C", "4e", 0.3117, 0.6084, 0.6344], ["C", "4e", 0.372, 0.2007, 0.4839], ["C", "4e", 0.4096, 0.6473, 0.7109], ["C", "4e", 0.4048, 0.669, 0.5719], ["H", "4e", 0.0297, 0.0201, 0.0602], ["H", "4e", 0.059, 0.0579, 0.3694], ["H", "4e", 0.1339, 0.608, 0.3334], ["H", "4e", 0.2607, 0.1187, 0.6148], ["H", "4e", 0.3704, 0.6239, 0.8269], ["H", "4e", 0.4357, 0.2192, 0.7737], ["O", "4e", 0.4024, 0.2395, 0.4129], ["N", "4e", 0.1108, 0.5036, 0.7517], ["N", "4e", 0.3235, 0.653, 0.4986], ["N", "4e", 0.4674, 0.7379, 0.4623]], "relaxed_in": "r²SCAN+rVV10", "starting_structure": "a measured one from the Crystallography Open Database"}, "values": {"filled_shells": {"C 2p": {"electrons_per_atom": 2.6, "centre_eV": -4.89, "lower_mark_eV": -9.3, "upper_mark_eV": -1.1}, "H 1s": {"electrons_per_atom": 0.7, "centre_eV": -5.77, "lower_mark_eV": -9.8, "upper_mark_eV": -3.1}, "O 2p": {"electrons_per_atom": 4.0, "centre_eV": -6.01, "lower_mark_eV": -9.6, "upper_mark_eV": -2.9}, "N 2p": {"electrons_per_atom": 3.4, "centre_eV": -3.58, "lower_mark_eV": -9.2, "upper_mark_eV": -0.7}}, "shares_within_0.3_eV_of_the_valence_band_top_percent": {"C 2p": 65, "N 2p": 33, "O 2p": 1, "the rest": 1}, "shares_within_0.3_eV_of_the_conduction_band_bottom_percent": {"C 2p": 71, "N 2p": 18, "O 2p": 9, "the rest": 3}, "shares_of_the_highest_filled_state_percent": {"C 2p": 63, "N 2p": 36, "the rest": 1}, "shares_of_the_lowest_empty_state_percent": {"C 2p": 72, "N 2p": 15, "O 2p": 10, "the rest": 3}}, "ground_state": {"method": "r²SCAN+rVV10", "program": "our DFT code", "energy_above_hull_meV_per_atom": 289, "magnetic_order": "none"}, "notes_on_the_results": {"notes": ["The remaining notes are on the crystal's structure and ground state.", "Its volume ends 6% smaller than in the measured structure from which it began. The calculation leaves out thermal and zero-point expansion."]}, "run_times": {"this_property": ["Our DFT code, r²SCAN+rVV10 single point with density of states (80 atoms, 48 k-points, 288-point k-mesh for the density of states): 4.1 min on 16 vCPUs (Intel Xeon)."]}}